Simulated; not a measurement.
{"formula": "PdPt2In2", "space_group": "C2/c", "property": "orbital make-up of the electronic states", "method": {"name": "r²SCAN, with Löwdin's projections of the states", "program": "our DFT code", "known_error": "In our tests on 61 crystals, our DFT code and VASP agreed within 0.05 eV on a centre and 1 point on a share nine times in ten, but another choice of orbitals often changes a share by 10 to 60% of itself, and typically moves a centre by 0.1 eV, or by 0.3 for an early metal's d and 0.7 for a metal's p."}, "notes": ["Our DFT code projects the states on free atoms' orbitals, made orthogonal by Löwdin's method, and our own script averages over energy, so counts and shares are approximate.", "A shell's centre is the mean energy of the middle 80% of its filled states, over all its element's atoms, and its marks are the means around their 10% and 90% points. Its count includes its share of the bonds, so a formally empty shell has one too.", "Energies are from the Fermi level, and states are counted down to −12 eV, or −17 for In 5s and In 5p. A shell may have gaps between its marks, so its centre is a mean and needn't be a level. Weight in a distant band can pull a mark far out, and the centre too.", "Densities of states are of both spins, and are converged to about 5%, except beside narrow peaks and in dips. Those at the Fermi level are averaged over about 0.1 eV, so beside a steep edge they take in its tail.", "The rest of the states lies in shells that aren't named, such as most elements' outer s, or in no orbital, as between the atoms. Most metals' empty p shells aren't projected on, so their neighbours' counts and shares take in part of that weight.", "These states are calculated without spin–orbit coupling, which would split In 5p and Pt 5d."], "values": {"filled_shells": {"Pd 4d": {"electrons_per_atom": 9.4, "centre_eV": -2.89, "lower_mark_eV": -4.8, "upper_mark_eV": -1.2}, "Pt 5d": {"electrons_per_atom": 9.1, "centre_eV": -3.1, "lower_mark_eV": -5.1, "upper_mark_eV": -1.2}, "In 5s": {"electrons_per_atom": 1.0, "centre_eV": -6.61, "lower_mark_eV": -9.2, "upper_mark_eV": -1.6}, "In 5p": {"electrons_per_atom": 2.1, "centre_eV": -4.23, "lower_mark_eV": -7.8, "upper_mark_eV": -0.8}}, "states_at_the_fermi_level_per_eV_per_atom": 0.33, "mean_states_per_eV_per_atom_in_ranges_from_the_fermi_level": {"−1.5 to 0 eV": 0.68, "−0.3 to 0 eV": 0.35, "0 to 0.3 eV": 0.32, "0 to 1.5 eV": 0.31}, "shares_at_the_fermi_level_percent": {"Pt 5d": 32, "In 5p": 30, "Pd 4d": 15, "In 5s": 10, "the rest": 12}, "states_at_the_fermi_level_per_eV_per_atom_of_its_element": {"Pd 4d": 0.25, "Pt 5d": 0.27, "In 5s": 0.085, "In 5p": 0.25}}, "structure": {"cell": {"a": 9.726, "b": 5.159, "c": 7.528, "beta": 114.63}, "sites": [["Pd", "4e", 0, 0.1768, 0.25], ["Pt", "8f", 0.113, 0.3606, 0.9671], ["In", "8f", 0.1768, 0.1472, 0.6445]], "relaxed_in": "r²SCAN", "starting_structure": "a calculated one from the Alexandria database"}, "ground_state": {"method": "r²SCAN", "program": "our DFT code", "energy_above_hull_meV_per_atom": 96, "magnetic_order": "none"}, "notes_on_the_results": {"notes": ["Within 1.5 eV of the Fermi level the density of states, per eV and atom and averaged over about 0.1 eV, is highest (1.15) at the lower end of that range. Within 1.5 eV of the Fermi level it is lowest (0.26) at +0.80 eV."]}, "run_times": {"this_property": ["Our DFT code, r²SCAN single point with density of states (10 atoms, 9×9×9 k-mesh, 16×16×16 k-mesh for the density of states): 56 s on 16 vCPUs (AMD EPYC)."]}}